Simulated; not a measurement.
{"formula": "BaHgSn", "space_group": "P6_3/mmc", "property": "optical response and colour of a metal", "method": {"name": "r²SCAN", "program": "dft", "known_error": "In our tests on 21 metals, its reflectance near 633 nm missed the measured one by 4 percentage points in the median, but by 19 to 28 in copper, TiN and AuAl₂, and in an earlier test by 38 in VN."}, "notes": ["The spectrum is that of independent particles, without local fields or spin–orbit coupling. The free electrons' damping isn't calculated, but taken as 0.1 eV. The transitions between bands are smeared by 0.1 eV, and their lifetimes, which would smooth peaks and dips, are left out.", "A reflectance is a flat surface's at normal incidence, and the colour is that of its mirror reflection in daylight. They and ε are means over polarisations. The film is free-standing and has that mean ε, and the sunlight is AM1.5G. The sphere is far smaller than the wavelength, and a value for a range is a mean over photon energy. The dip is the lowest clear local minimum from 390 to 750 nm, and its place is only rough."], "caution": "Some of these results are doubtful; see the notes after them.", "values": {"unscreened_plasma_energy_of_free_electrons_eV": null, "polarisation_of_plasmon_and_onset": "none, as they are those of the mean ε", "lowest_plasmon_eV": null, "interband_onset_eV": null, "reflectance_percent": {"450 nm": 40, "550 nm": 44, "633 nm": 54, "650 nm": 54}, "permittivity_at_633_nm": {"ε1": -6.9, "ε2": 16}, "dip_in_reflectance": {"wavelength_nm": 480, "reflectance_percent": 37}, "interband_ε2": {"0.5 eV": 8.0, "0.75 eV": 14, "1 eV": 27, "1.25 eV": 31, "1.5 eV": 31, "2 eV": 14, "3 eV": 12, "5 eV": 6.4}, "plasmonic_quality_−ε1/ε2_at_633_nm": 0.43, "colour_CIELAB": {"L*": 73, "a*": 8, "b*": 6, "C*": 10}, "sunlight_absorbed_by_an_opaque_piece_percent": 49, "daylight_through_a_10_nm_film_percent": 38, "width_of_hyperbolic_range_eV": 0.0, "absorption_of_a_small_sphere_in_water_um2_per_um3": {"400 to 700 nm": 17, "700 to 1350 nm": 4.8}, "mean_interband_ε2_from_800_to_2500_nm": 24}, "structure": {"cell": {"a": 4.944, "c": 9.69}, "sites": [["Ba", "2a", 0, 0, 0], ["Hg", "2c", "1/3", "2/3", 0.25], ["Sn", "2d", "1/3", "2/3", 0.75]], "relaxed_in": "r²SCAN", "starting_structure": "a measured one from the Crystallography Open Database"}, "ground_state": {"method": "r²SCAN", "program": "dft", "energy_above_hull_meV_per_atom": 0, "magnetic_order": "none"}, "notes_on_the_results": {"notes": ["In this method it is a semimetal, whose few free carriers depend on how the Fermi level is smeared. Their plasma energy comes out about 1.3 eV (1.6 across c and 0.6 along c), which is too rough to count as a value, and the plasmon gets none either.", "Up to 8 eV, the mean ε₂ of the transitions between bands has local peaks of 33 at 1.2 eV and 13 at 2.9 eV. It is already over 1 at 0.3 eV, the lowest energy that is looked at, so no onset is given.", "At 633 nm, by axis, ε is −12 + 21i across c and 3.4 + 6.4i along c. Depending on the polarisation, it reflects 67% across c and 28% along c, a contrast of 39 points.", "Between 0.5 and 5 eV, a small sphere of it in water absorbs with its most prominent peak at 2.41 eV, where its cross-section for each volume is 20 μm² per μm³ and ε is −1.0 + 11i for the polarisation that absorbs most. By 5 eV that cross-section has risen further, to 83. The sphere's plasmon needs ε₁ near −3.5 and a small ε₂.", "From 2.85 eV to 5.55 eV, ε₁ is negative for one polarisation and positive for another, and that is the widest of several such stretches. But to count as hyperbolic it has to be larger in size than ε₂ in both, and no such range is 0.05 eV wide. Within that stretch it comes nearest at 3.88 eV, where ε is −4.7 + 6.8i across c and 3.7 + 5.7i along c."]}, "run_times": {"this_property": ["r²SCAN single point with independent-particle optics (6 atoms, 405 k-points, 65 empty bands): 25 min on 4 vCPUs (AMD EPYC)."]}}